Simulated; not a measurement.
{"formula": "InTaF6", "space_group": "P1", "property": "band gap under pressure", "method": {"name": "r²SCAN, from cells of slightly less and more volume with the shape and atoms relaxed, at 0 K", "program": "dft", "known_error": "In our tests of r²SCAN on nine mostly stiff crystals without moments, the gap's dE/d ln V was on average 1.0 eV from the measured one and its dE/dP 7 meV per GPa, though a soft crystal's error per GPa can be many times that."}, "notes": ["The slopes leave out spin–orbit coupling, which can change them.", "The remaining notes are on the crystal's structure and ground state.", "The gap of a halide in r²SCAN is typically 25 to 35% too narrow, by our tests.", "With spin–orbit coupling a gap in r²SCAN is usually too narrow, so it needn't be nearer the real one than the gap without."], "caution": "Some of these results are doubtful; see the notes after them.", "values": {"gap_slope_with_pressure_meV_per_GPa": null, "gap_slope_with_log_volume_eV": null, "least_direct_gap_slope_with_log_volume_eV": null, "hydrostatic_bulk_modulus_GPa": null}, "structure": {"cell": {"a": 5.101, "b": 5.101, "c": 5.106, "alpha": 95.93, "beta": 95.88, "gamma": 95.68}, "sites": [["In", "1a", 0, 0, 0], ["Ta", "1a", 0.5097, 0.5145, 0.4759], ["F", "1a", 0.1985, 0.3135, 0.5531], ["F", "1a", 0.3128, 0.6034, 0.1644], ["F", "1a", 0.4264, 0.8262, 0.6745], ["F", "1a", 0.597, 0.2031, 0.2762], ["F", "1a", 0.7113, 0.4345, 0.787], ["F", "1a", 0.8211, 0.7119, 0.3859]], "relaxed_in": "r²SCAN", "starting_structure": "a guess, made by putting other elements into another crystal's structure, and relaxing or resizing it with learned potentials"}, "ground_state": {"method": "r²SCAN", "program": "dft", "energy_above_hull_meV_per_atom": 0, "band_gap_eV": 4.08, "band_gap_with_spin_orbit_eV": 3.96, "magnetic_order": "none"}, "notes_on_the_results": {"notes": ["Under pressure the cell's shape doesn't follow smoothly, so the numbers that follow may be far off, and don't count as results. With 2% less and more volume (steps of 0.02 in ln V), and the shape and atoms relaxed, the pressure changes by +0.31 and −0.22 GPa, which is a bulk modulus of 13.2 GPa. Each 1% of volume changes a by 0.33%, b by 0.28% and c by 0.38%, and the angles too. The r²SCAN gap changes by −79 meV when squeezed and by +59 meV when stretched, so dE/d ln V is 3.46 eV and dE/dP is −262.2 meV per GPa. The least direct gap changes by −85 meV when squeezed and by +54 meV when stretched. Those make no single slope. The squeezed side alone gives a dE/d ln V of 4.26 eV and the stretched side 2.68, and neither counts as a result.", "Its elastic constants didn't settle whether the structure is mechanically stable, and these results are for it with its symmetry kept."]}, "run_times": {"this_property": ["r²SCAN relaxation in a fixed cell, 11 runs (8 atoms, 320 k-points): from 16 s (1 step) to 64 s (9 steps) on 16 vCPUs (Intel Xeon), summing to 7.7 min.", "r²SCAN single point with band energies, 3 runs (8 atoms, 90 k-points, bands at 124 k-points): 24 s each on 4 vCPUs (Intel Xeon), summing to 72 s.", "Together these used 2.1 vCPU-hours."]}}